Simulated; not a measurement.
{"material": "amorphous SiO₂/largely crystalline HfO₂ with an oxide layer of 50% Ba and 50% Bi", "family": "dipole layers between amorphous silica and largely crystalline hafnia", "design": {"dopant": "Ba", "codopant": "Bi", "share": 50}, "added_cations_1e14_per_cm2": {"Ba": 3.63, "Bi": 3.63}, "method": "Learned potentials made this structure. NEP89 quenched the two films, and PET-MAD relaxed them, and then, with every mass set to 25 u, melted the middle of the stack at 5000 K, held it at 3200 K for 4.5 ps, cooled it to 1400 K in 9 ps and then to 100 K, and relaxed it. r²SCAN at 500 eV (PAW, Γ point, dipole correction) then relaxed it for up to 12 steps, towards 0.12 eV/Å. Atoms tagged 0 stayed where the potentials put them, and those tagged 2 moved as one body. The undoped stacks' and crystalline oxides' values were calculated beforehand in the DFT code, with the same PAW files. A threshold shift is the vacuum step of a blank, which is the same stack with a layer of HfO₂, less this stack's.", "check_against_measurements": "This method missed its check: for six elements, differences between mean shifts were 0.32 V off, where 0.25 was allowed and predicting no change gives 0.44. That supports a large change's direction, and not its size. The other quantities are unchecked. No measured shift was compared for Ba. No measured shift was compared for Bi.", "limits": "There is no silicon channel, gate metal or fixed charge, and the layer was put at the interface by hand. The potentials have no explicit long-range electrostatics. PET-MAD's energies favour large dipoles more than r²SCAN's do, so it probably exaggerates differences between layers. The slab's free faces can set its gap. The melt's height is fixed by an assumed volume for each oxide, which the added thickness mostly repeats.", "note": "This is one small glass. Its step scatters from glass to glass by 0.6 to 1.2 V, depending on the layer, so only the mean of many is a prediction. A state's shares are as the DFT code divides it among the atoms, and another division would give other shares.", "zero_of_the_shifts": "The blank only adds HfO₂ to HfO₂, which should shift nothing, yet its vacuum step lies 0.26 ± 0.05 V from that of the stack with no layer, for an unknown cause. So the zero of these shifts is unsure by about that much, and those from the blank were mostly more negative than the measured ones.", "threshold_shift_of_all_cells_V": {"mean": -1.156, "standard_error": 0.077, "cells": 127, "mean_from_the_stack_with_no_layer": -0.893}, "r2SCAN": {"vacuum_step_hafnia_less_silica_eV": -0.419, "slab_gap_eV": 3.468, "highest_filled_state_shares": {"O": 0.82, "Si": 0.02, "Hf": 0.02, "Ba": 0.01, "Bi": 0.14}, "lowest_empty_state_shares": {"O": 0.4, "Si": 0.01, "Hf": 0.07, "Ba": 0.01, "Bi": 0.51}, "threshold_shift_V": -0.976, "largest_force_left_eV_per_angstrom": 0.488, "dopants": {"Ba": {"effective_coordination_number": 4.14, "oxygen_bond_angstrom": 2.611, "share_of_its_oxygens_on_Si": 0.72, "share_of_its_oxygens_on_Hf": 0.28}, "Bi": {"effective_coordination_number": 4.34, "oxygen_bond_angstrom": 2.25, "share_of_its_oxygens_on_Si": 0.41, "share_of_its_oxygens_on_Hf": 0.71}}, "Si_O_Si_bridges": 41, "oxygens_on_one_Si": 14, "O_O_bonds": 0}, "structure_from_the_learned_potentials": {"cell_angstrom": [10.5, 10.5, 30.0], "elements": "O O Si O Si O O O O O Si Si O O O O O O O Si O O Si O O O O O Si O O O O Si O Si O Si O O Si O O O Si O O O Si O Si Si Si Si Si O O O O O O O O O Si Si Si Si O Si O Si O O O Hf O O O O O O O Hf Hf O O O O O Hf Hf O O O O O O Hf Hf O O Hf O Hf O O Hf Hf O Hf Hf O O Hf O Hf O O Hf O O O O O O Hf O Hf O O Hf O O O Hf O Hf Hf O O Hf Hf O Ba Ba Bi Ba O Ba O Bi O Bi O O O O O O Bi O", "tags": "111011001000011111000100110010101011101010011011010000000011000001111111212212121112222111212211112111111221122112221222212122221122111211222112111111111111111111", "positions_angstrom": [[0.427, 1.287, 12.496], [10.23, 4.637, 9.712], [1.248, 0.685, 9.447], [2.556, 7.418, 8.907], [1.972, 1.802, 12.107], [9.29, 5.705, 19.035], [2.048, 0.667, 8.08], [3.734, 3.728, 6.147], [1.222, 9.634, 10.046], [0.396, 8.59, 7.863], [4.088, 7.032, 8.557], [5.14, 9.681, 7.028], [4.251, 5.845, 7.469], [3.166, 1.207, 12.917], [1.964, 9.8, 15.004], [2.181, 0.5, 18.997], [0.137, 7.31, 10.111], [0.884, 5.682, 11.935], [7.866, 5.01, 7.758], [4.957, 4.532, 6.831], [5.914, 10.472, 8.229], [10.274, 1.246, 9.091], [1.022, 4.642, 8.72], [4.654, 8.32, 7.767], [8.104, 0.077, 9.693], [6.615, 8.746, 10.401], [7.579, 8.41, 8.058], [7.849, 2.363, 8.497], [9.414, 2.004, 12.652], [9.134, 9.117, 5.986], [8.94, 2.282, 11.057], [1.551, 3.405, 7.809], [7.09, 4.389, 10.089], [1.189, 8.236, 9.211], [4.613, 9.218, 14.879], [10.231, 5.862, 10.81], [4.807, 8.4, 12.149], [7.139, 3.821, 8.577], [0.09, 3.186, 16.429], [9.204, 5.132, 5.615], [2.274, 4.876, 11.506], [6.347, 9.361, 5.952], [3.873, 10.435, 6.355], [2.226, 4.856, 9.835], [3.432, 9.792, 15.784], [7.524, 7.031, 5.871], [6.46, 6.436, 11.821], [2.06, 1.565, 10.487], [2.306, 0.413, 6.497], [3.569, 5.526, 12.118], [7.704, 5.474, 6.209], [7.001, 9.549, 9.053], [0.225, 5.644, 6.002], [2.143, 3.384, 6.267], [7.676, 8.526, 6.433], [5.615, 3.677, 8.048], [6.231, 4.824, 5.803], [2.024, 1.841, 5.763], [4.913, 6.791, 9.875], [9.679, 3.295, 13.661], [0.423, 7.21, 5.546], [0.58, 5.734, 7.596], [1.295, 9.807, 5.831], [1.266, 4.502, 5.438], [0.193, 8.676, 6.271], [5.651, 7.593, 11.064], [7.33, 5.061, 11.554], [8.777, 1.576, 9.609], [8.802, 5.891, 11.501], [4.531, 1.894, 17.054], [3.366, 8.89, 17.161], [1.025, 8.45, 15.056], [9.086, 6.731, 22.728], [0.507, 8.522, 16.64], [7.337, 9.484, 24.501], [5.589, 8.195, 24.122], [3.758, 5.98, 17.181], [2.091, 4.211, 22.538], [3.87, 5.755, 20.854], [3.841, 1.801, 24.56], [8.901, 0.569, 18.746], [3.728, 3.089, 20.281], [3.934, 0.575, 20.878], [9.093, 2.952, 24.126], [0.338, 0.367, 23.027], [5.595, 4.203, 22.541], [0.342, 1.801, 24.555], [7.396, 5.827, 20.88], [0.229, 1.072, 20.986], [7.208, 0.581, 20.679], [9.087, 8.196, 24.12], [7.558, 9.594, 19.072], [3.834, 9.485, 24.496], [7.338, 7.044, 24.548], [5.809, 6.27, 14.869], [3.551, 3.154, 17.437], [7.103, 4.03, 12.707], [5.591, 6.062, 19.061], [7.338, 5.612, 23.021], [5.506, 2.033, 20.251], [3.766, 8.281, 20.768], [7.366, 5.682, 17.244], [5.581, 7.384, 20.582], [1.003, 2.973, 19.299], [9.043, 7.057, 20.511], [3.836, 7.046, 24.547], [3.838, 4.241, 24.493], [2.094, 1.797, 20.463], [0.125, 4.329, 18.22], [0.334, 9.486, 24.492], [3.837, 5.614, 23.021], [3.632, 9.647, 19.224], [7.467, 8.939, 17.13], [7.343, 1.799, 24.562], [3.839, 0.367, 23.034], [0.34, 4.242, 24.489], [2.049, 7.021, 17.294], [5.592, 9.454, 22.543], [2.089, 6.734, 22.723], [5.593, 2.949, 24.128], [2.091, 1.481, 22.739], [5.559, 8.896, 19.105], [5.588, 6.728, 22.731], [9.25, 8.317, 18.939], [2.086, 9.457, 22.538], [9.091, 4.206, 22.538], [2.092, 2.953, 24.124], [5.592, 1.478, 22.746], [3.983, 4.597, 18.818], [7.416, 8.306, 20.675], [9.089, 1.482, 22.742], [7.34, 0.364, 23.034], [0.361, 6.414, 21.037], [8.901, 3.271, 18.696], [0.524, 5.703, 16.681], [2.088, 8.198, 24.117], [10.317, 8.338, 14.06], [7.375, 4.637, 19.174], [0.338, 5.616, 23.016], [7.343, 4.24, 24.496], [9.083, 9.457, 22.541], [8.916, 1.829, 20.25], [2.229, 6.886, 20.524], [0.339, 7.046, 24.543], [7.241, 3.966, 15.164], [5.516, 0.771, 13.543], [0.78, 4.212, 14.792], [0.516, 0.711, 17.189], [2.083, 7.207, 15.164], [9.296, 9.196, 12.068], [7.28, 3.061, 20.617], [4.138, 7.035, 13.717], [8.373, 0.911, 13.179], [8.999, 7.463, 16.945], [1.939, 3.441, 12.219], [5.683, 2.167, 15.973], [5.748, 3.514, 18.731], [1.995, 8.166, 19.028], [1.931, 5.536, 18.919], [4.998, 1.026, 18.457], [5.676, 7.122, 16.832], [3.506, 0.831, 16.278]]}, "structure_after_r2SCAN": {"cell_angstrom": [10.5, 10.5, 30.0], "elements": "O O Si O Si O O O O O Si Si O O O O O O O Si O O Si O O O O O Si O O O O Si O Si O Si O O Si O O O Si O O O Si O Si Si Si Si Si O O O O O O O O O Si Si Si Si O Si O Si O O O Hf O O O O O O O Hf Hf O O O O O Hf Hf O O O O O O Hf Hf O O Hf O Hf O O Hf Hf O Hf Hf O O Hf O Hf O O Hf O O O O O O Hf O Hf O O Hf O O O Hf O Hf Hf O O Hf Hf O Ba Ba Bi Ba O Ba O Bi O Bi O O O O O O Bi O", "tags": "111011001000011111000100110010101011101010011011010000000011000001111111212212121112222111212211112111111221122112221222212122221122111211222112111111111111111111", "positions_angstrom": [[0.305, 1.137, 12.396], [10.245, 4.603, 9.713], [1.25, 0.675, 9.455], [2.556, 7.418, 8.907], [1.845, 1.702, 12.114], [8.115, 5.314, 18.682], [2.048, 0.667, 8.08], [3.734, 3.728, 6.147], [1.206, 9.623, 10.041], [0.396, 8.59, 7.863], [4.088, 7.032, 8.557], [5.14, 9.681, 7.028], [4.251, 5.845, 7.469], [2.985, 1.122, 13.022], [0.933, 9.208, 14.766], [1.001, 0.052, 18.809], [0.145, 7.283, 10.078], [0.956, 5.686, 11.876], [7.866, 5.01, 7.758], [4.957, 4.532, 6.831], [5.914, 10.472, 8.229], [10.285, 1.29, 9.149], [1.022, 4.642, 8.72], [4.654, 8.32, 7.767], [8.136, 0.04, 9.642], [6.499, 8.802, 10.403], [7.579, 8.41, 8.058], [7.849, 2.363, 8.497], [9.261, 1.771, 12.671], [9.134, 9.117, 5.986], [8.788, 2.198, 11.106], [1.551, 3.405, 7.809], [7.085, 4.402, 10.083], [1.189, 8.236, 9.211], [3.627, 8.94, 14.846], [10.261, 5.84, 10.8], [4.634, 8.304, 12.145], [7.139, 3.821, 8.577], [-0.628, 2.48, 16.709], [9.204, 5.132, 5.615], [2.239, 4.722, 11.475], [6.347, 9.361, 5.952], [3.873, 10.435, 6.355], [2.249, 4.802, 9.811], [2.322, 9.404, 15.641], [7.524, 7.031, 5.871], [6.551, 6.525, 11.776], [2.118, 1.475, 10.51], [2.306, 0.413, 6.497], [3.569, 5.282, 12.14], [7.704, 5.474, 6.209], [7.001, 9.549, 9.053], [0.225, 5.644, 6.002], [2.143, 3.384, 6.267], [7.676, 8.526, 6.433], [5.615, 3.677, 8.048], [6.231, 4.824, 5.803], [2.024, 1.841, 5.763], [4.892, 6.768, 9.885], [9.466, 2.952, 13.761], [0.423, 7.21, 5.546], [0.58, 5.734, 7.596], [1.295, 9.807, 5.831], [1.266, 4.502, 5.438], [0.193, 8.676, 6.271], [5.597, 7.589, 11.088], [7.35, 5.099, 11.542], [8.756, 1.563, 9.625], [8.836, 5.85, 11.463], [3.373, 1.418, 16.892], [2.24, 8.463, 16.999], [0.052, 7.796, 14.863], [7.936, 6.041, 22.535], [-0.522, 7.847, 16.419], [6.187, 8.794, 24.308], [4.439, 7.505, 23.929], [2.692, 5.481, 17.083], [0.941, 3.521, 22.345], [2.715, 5.202, 20.684], [2.691, 1.111, 24.367], [7.693, 0.14, 18.574], [2.516, 2.512, 20.059], [2.764, 0.0, 20.713], [7.943, 2.262, 23.933], [-0.812, -0.323, 22.834], [4.445, 3.513, 22.348], [-0.808, 1.111, 24.362], [6.355, 5.196, 20.684], [-0.914, 0.251, 20.81], [6.104, -0.001, 20.562], [7.937, 7.506, 23.927], [6.454, 9.08, 18.978], [2.684, 8.795, 24.303], [6.188, 6.353, 24.355], [4.498, 6.244, 14.642], [2.446, 2.74, 17.22], [7.057, 4.109, 12.714], [4.493, 5.586, 18.946], [6.188, 4.922, 22.829], [4.338, 1.49, 20.105], [2.593, 7.74, 20.572], [6.092, 5.207, 16.939], [4.408, 6.9, 20.466], [-0.552, 2.512, 19.718], [7.905, 6.524, 20.366], [2.686, 6.355, 24.355], [2.688, 3.55, 24.301], [0.869, 1.233, 20.361], [-0.981, 3.742, 18.221], [-0.816, 8.796, 24.299], [2.687, 4.924, 22.829], [2.456, 9.166, 19.056], [6.391, 8.321, 17.026], [6.193, 1.109, 24.37], [2.689, -0.323, 22.841], [-0.81, 3.552, 24.296], [0.966, 6.461, 17.141], [4.442, 8.764, 22.35], [0.939, 6.043, 22.531], [4.443, 2.259, 23.935], [0.941, 0.791, 22.547], [4.421, 8.446, 18.988], [4.438, 6.037, 22.538], [8.173, 7.873, 18.865], [0.936, 8.767, 22.345], [7.941, 3.516, 22.345], [0.942, 2.263, 23.931], [4.442, 0.788, 22.554], [2.887, 4.122, 18.693], [6.263, 7.722, 20.534], [7.939, 0.792, 22.549], [6.19, -0.326, 22.842], [-0.801, 5.748, 20.823], [7.733, 2.822, 18.497], [-0.45, 5.034, 16.548], [0.938, 7.507, 23.924], [9.391, 7.693, 13.83], [6.208, 4.105, 18.946], [-0.812, 4.926, 22.823], [6.193, 3.55, 24.303], [7.933, 8.766, 22.348], [7.861, 1.357, 20.102], [1.065, 6.332, 20.37], [-0.811, 6.356, 24.351], [5.482, 3.924, 14.63], [5.139, 0.155, 13.688], [0.435, 3.471, 15.197], [-0.772, -0.063, 17.019], [1.188, 6.627, 15.024], [9.139, 9.036, 11.886], [6.147, 2.483, 20.398], [3.165, 7.133, 13.336], [8.286, 0.586, 13.117], [7.875, 6.745, 16.896], [1.783, 3.334, 12.16], [4.592, 1.621, 15.873], [4.582, 2.999, 18.615], [0.84, 7.611, 18.851], [0.824, 4.938, 18.805], [3.788, 0.534, 18.298], [4.492, 6.846, 16.737], [2.247, 0.432, 16.145]]}, "run_times": ["melt and quench of 2 cells with the learned potential PET-MAD, 64 runs (162 atoms): 2,281 to 5,493 s each on 4 vCPUs (AMD EPYC, Intel Xeon).", "r²SCAN relaxation, 128 runs (162 atoms): 98 to 1,058 s each on 16 vCPUs (AMD EPYC, Intel Xeon).", "HSE06 single point, 4 runs (162 atoms): 398 to 1,083 s each on 16 vCPUs (AMD EPYC, Intel Xeon)."]}